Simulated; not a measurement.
{"formula": "NaAcRuH6", "space_group": "P3m1", "property": "effective masses", "method": {"name": "r²SCAN without spin–orbit coupling or phonons, as the bare bands' conductivity masses, averaged over each edge's carriers at 300 K", "program": "The DFT code and BoltzTraP2 26.3.1"}, "notes": ["A carrier's mass is the harmonic mean over directions.", "The distance to the next band is the least at one k-point, among the states within 0.1 eV of the edge.", "Spin–orbit coupling on its heavy atoms can change the masses markedly.", "The remaining notes are on the crystal's structure and ground state.", "The gap in r²SCAN is typically 20 to 30% too narrow, by our tests."], "caution": "Some of these results are doubtful; see the notes after them.", "structure": {"cell": {"a": 5.049, "c": 4.564}, "sites": [["Na", "1a", 0, 0, 0], ["Ac", "1b", "1/3", "2/3", 0.4866], ["Ru", "1c", "2/3", "1/3", 0.1815], ["H", "3d", 0.5028, 0.4972, 0.9699], ["H", "3d", 0.8252, 0.1748, 0.3979]], "relaxed_in": "r²SCAN", "starting_structure": "a calculated one from the Alexandria database"}, "values": {"electron_mass_mₑ": 0.72, "electron_masses_by_direction_mₑ": {"in the ab plane": 0.67, "along c": 0.83}, "electron_density_of_states_mass_mₑ": 1.1, "effective_density_of_conduction_states_at_300_K_per_cm3": 2.9e+19, "conduction_bottom_at": "H", "distance_to_the_next_conduction_band_eV": 1.73, "hole_mass_mₑ": 5.2, "hole_masses_by_direction_mₑ": {"in the ab plane": 24, "along c": 2.0}, "hole_density_of_states_mass_mₑ": 13, "effective_density_of_valence_states_at_300_K_per_cm3": 1.2e+21, "valence_top_at": "H", "distance_to_the_next_valence_band_eV": 0.48}, "ground_state": {"method": "r²SCAN", "program": "dft", "energy_above_hull_meV_per_atom": 0, "magnetic_order": "none"}, "notes_on_the_results": {"on_the_method": {"known_error": "We have no test on bands as narrow as its holes', whose masses depend strongly on the functional, and whose real carriers often hop as small polarons."}}, "run_times": {"this_property": ["r²SCAN single point with band energies, 3 runs (9 atoms, 5×5×5 k-mesh): from 10 s (bands at 70 k-points) to 20 s (bands at 224 k-points) on 4 vCPUs (AMD EPYC), summing to 41 s.", "r²SCAN single point with band energies, 2 runs (9 atoms, 5×5×5 k-mesh, bands at 320 k-points): 8 to 9 s each on 16 vCPUs (AMD EPYC).", "BoltzTraP2, band interpolation and Boltzmann transport (9 atoms, 2 bands, 368 irreducible k-points): 9 s on 4 vCPUs (AMD EPYC).", "Together these used 7.9 vCPU-minutes."]}}